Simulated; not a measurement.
{"formula": "Rb2AgVS4", "space_group": "Fddd", "property": "the gap in a hybrid whose exact exchange follows the crystal's screening at every distance", "method": {"name": "a range-separated dielectric-dependent hybrid, starting from the crystal as relaxed in r²SCAN+rVV10", "program": "dft", "run_in": "DD-RSH-CAM with spin–orbit coupling", "in_general": "DD-RSH-CAM (Chen et al., 2018, Phys. Rev. Materials 2, 073803) has full exact exchange at short range, and at long range a share 1/ε∞, by r²SCAN. Elements beyond Ni bring spin–orbit coupling, except beside some lanthanides. Zero-point motion is omitted. On 37 semiconductors without O or Cu, at measured cells, its mean error was 0.16 eV, and plain HSE06's 0.22. Many oxides' gaps are 0.5 to 1 eV too wide. The DFT code gives the permittivity, the screening and the levels. Our own scripts fit the range, and find the band edges, taking levels between the k-mesh's points from a like hybrid of shorter range.", "caveats": ["Where a band edge is made of d levels whose shell isn't full, DD-RSH-CAM's gap can be far too wide: by 1 to 3 eV in the monoxides from MnO to NiO (Liu et al., 2020, J. Phys.: Condens. Matter 32, 015502). In our tests it is 0.7 eV too wide in TiO₂, whose shell is empty, and in LiCoO₂, whose cobalt has no moment, it is 6.5 eV where HSE06 gives 4.2."]}, "notes": ["Where a band edge is made of d levels whose shell isn't full, DD-RSH-CAM's gap can be far too wide: by 1 to 3 eV in the monoxides from MnO to NiO (Liu et al., 2020, J. Phys.: Condens. Matter 32, 015502). In our tests it is 0.7 eV too wide in TiO₂, whose shell is empty, and in LiCoO₂, whose cobalt has no moment, it is 6.5 eV where HSE06 gives 4.2."], "structure": {"origin_choice": 2, "cell": {"a": 5.784, "b": 13.261, "c": 22.892}, "sites": [["Rb", "16g", 0.125, 0.125, 0.4439], ["Ag", "8a", 0.125, 0.125, 0.125], ["V", "8b", 0.125, 0.125, 0.625], ["S", "32h", 0.0796, 0.2773, 0.9309]], "relaxed_in": "r²SCAN+rVV10", "starting_structure": "a measured one from the Crystallography Open Database"}, "values": {"band_gap_by_DD-RSH-CAM_in_eV": 3.43, "excess_of_the_least_direct_gap_over_the_band_gap_by_DD-RSH-CAM_in_eV": 0.24, "electronic_permittivity_by_r²SCAN": 4.29, "inverse_range_of_the_screening_in_Å⁻¹": 1.22}, "notes_on_the_results": {"notes": ["The DFT code calculated the crystal as relaxed in r²SCAN+rVV10, with no atom moved, and made its orbitals self-consistent in the dielectric-dependent hybrid DD-RSH-CAM. Here its share of exact exchange falls from 100% at short range to 23.3% at long range, and the rest is PBE's. The share is half way down when two electrons are 0.39 Å apart.", "The share at long range is the inverse of the electronic permittivity, which by perturbation theory in r²SCAN is 4.29, the mean of the principal values 3.71, 3.94 and 5.23.", "The inverse range, μ = 1.22 Å⁻¹, is fitted to the screening, as calculated at 1834 wavevectors in the random-phase approximation on r²SCAN's bands.", "Band gap in DD-RSH-CAM, with spin–orbit coupling: 3.43 eV, indirect, from a point near k = (0.49, 0, 0.01) to the zone-boundary point k = (0, 1, 0). The least direct gap is 3.67 eV, at a point near k = (0.49, 0, 0.01). Without the coupling the band gap is the same. The change that the coupling makes was found on a coarser k-mesh. Here k is in the reciprocal axes of the conventional cell."]}, "run_times": {"this_calculation": ["r²SCAN DFPT permittivity and Born charges with their ground state (16 atoms, 40 k-points, further k-points of its own for the field's response): 15 s on 16 vCPUs (AMD EPYC).", "RPA@r²SCAN dielectric matrix at one q-point with its ground state (16 atoms, 3 k-points, 1,831 empty bands, 150 eV screening cutoff): 1.8 min on 16 vCPUs (Intel Xeon).", "DD-RSH-CAM single point, 2 runs (16 atoms): 73 s (15 k-points) and 2.5 min (30 k-points) on 16 vCPUs (Intel Xeon).", "DD-RSH-CAM's screened stand-in single point with band energies, 2 runs (16 atoms): 2.4 min (15 k-points, bands at 5 k-points) and 4.5 min (30 k-points, bands at 4 k-points) on 16 vCPUs (Intel Xeon).", "r²SCAN+SOC single point with band energies (16 atoms, 20 k-points, with a search for the band edges over many further k-points): 22 s on 16 vCPUs (AMD EPYC).", "DD-RSH-CAM+SOC single point (16 atoms, 15 k-points): 10 min on 16 vCPUs (Intel Xeon).", "DD-RSH-CAM's screened stand-in+SOC single point with band energies (16 atoms, 15 k-points, bands at 2 k-points): 14 min on 32 vCPUs (Intel Xeon).", "Together these used 14 vCPU-hours."]}}